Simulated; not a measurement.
{"property": "hyperfine couplings of a paramagnetic defect, as ESR and ENDOR would see them", "host": "4H-SiC", "formula": "SiC", "defect": "C on a site of Si next to Sc on a site of Si", "symbol": "C_Si–Sc_Si", "charge": 0, "spin_S": "1/2", "lies_on": "the hexagonal site of Si and the quasi-cubic site of Si", "method": "Every coupling is calculated by DFT, and not measured, in the plane-wave PAW program VASP 6.6.1 (a patched build), with the tensors as in Szász, Hornos, Marsman and Gali (Phys. Rev. B 88, 075202). Each is under its method's name: the screened hybrid HSE06; DD-PBE0, an unscreened hybrid with a share of 1/ε∞ = 0.151 of exact exchange (with ε∞ from r²SCAN in our DFT code); the meta-GGA r²SCAN; or the GGA PBEsol. With less exact exchange a trapped carrier tends to spread further. The cell has 160 sites, on r²SCAN's lattice from our DFT code, with the Γ point alone, a cutoff of 400 eV and the PAW files C, Sc_sv and Si_GW. The starting structure and the spin came from an earlier search over sites, shapes and spins, in r²SCAN and HSE06 in our DFT code. HSE06 relaxed it at that spin, aiming at forces under 0.05 eV/Å. Each method was then made self-consistent at that one structure and spin, from HSE06's orbitals. To show the one k-point's error, which is probably smaller in the hybrids, PBEsol was also run on a 2×2×2 Monkhorst–Pack mesh. The contact term includes VASP's perturbative term for the core's polarisation at C and Sc, which VASP finds with a GGA's potential in every method. It leaves out the frozen core's polarisation at Si. The calculation is scalar-relativistic, with no spin–orbit coupling, and so has no g shift and no orbital term. It has no vibrations either. Nuclear spins, moments and abundances are from EasySpin's table, after Stone (IAEA INDC(NDS)-0658 and 0650).", "lab_check": "For nuclei other than transition-metal guests' own, the method passed its check against 73 measured couplings of 45 centres: HSE06's median error in a coupling's size was 7%, with 65 within 30%. DD-PBE0's was 7%, r²SCAN's 10% and PBEsol's 19%. HSE06's median error in 16 measured quadrupole couplings' sizes was 8%, and 58 of 71 centres had the point group of their source's model. Signs weren't checked, and many of the measured values were read from abstracts or from others' tables. Another 8 measured centres have no finished calculation.", "known_error": "In tests in HSE06 on a few centres, the largest coupling of the atom with the most spin changed by up to 7% in a cell twice as large (5 centres, in SiC, AlN, Si₃N₄ and HfO₂), by up to 3% with a higher cutoff and finer grids (9 centres), and by under 1% when relaxed further (10). In the first two of those tests, weaker couplings changed by up to 11% and 6%. All of those were at the Γ point. For five more centres in smaller cells of InGaZnO₄, In₂O₃ and ZnO, three of them at a mean-value point, the higher cutoff and finer grids changed none by over 4%. In narrower gaps the spin reaches further, and the errors are larger: for Se⁺ in Si, in PBEsol, 512 sites on a mesh changed the nearest Si's coupling by about 20%, and a weaker one by over a factor of two. Each PAW file was tested on a few small radicals or free ions, against all-electron X2C in PySCF in the same functional, with the coupling's operator by our own code. Each isotope below has VASP's error in a for the worst test with s-like spin, and for the worst with pure p or d spin, whose a comes from polarisation alone, where there was such a test. Those errors are percentages of the all-electron HSE06 value, and a positive one lies on the side away from zero. With p or d spin, much of r²SCAN's and PBEsol's difference from HSE06 in a is this error in the core's treatment, so b and the atoms' spins compare the functionals more fairly. The field gradients weren't tested in that way. Quadrupole couplings of B, Zn, Ga, Ge and In may be somewhat off. Searching 61 defects again, with three times the random moves, found a lower state at 7 of their 183 stable charges (4%).", "definitions": "Couplings are for H = S·A·I, with the state's whole spin S, and include the sign of the isotope's magnetic moment. The isotropic part a is the contact term. The axial part b is half of the dipolar principal value of largest size, so an axial tensor has a + 2b along its axis and a − b across it. At g = 2, 28.0 MHz splits a line by 1 mT. Vzz is the electric field gradient's principal value of largest size, and η is |Vxx − Vyy|/|Vzz|. In the methods other than HSE06, b and Vzz are from the principal values whose axes lie nearest to HSE06's. An atom's spin is the net spin, in electrons, of all the space that is nearer to it than to any other atom, so a vacancy's is shared among its neighbours. The parts by angular momentum are those within its PAW sphere, which misses much of a diffuse orbital and can take in some of a neighbour's. Places are in Å from the defect's middle. They and the axes are in the Cartesian frame of the primitive cell below. A small v is a vacancy.", "structure_in_HSE06": {"in_words": "One C lies 0.61 Å from a 4-fold site of Si, with 3 C at 1.41 to 1.55 Å. One Sc lies on a 4-fold site of Si, with 4 C at 2.10 to 2.23 Å. Those two atoms are 3.12 Å apart.", "atoms_as_element_x_y_z_spin": ["C 0.96 0.56 -1.09 -0.01", "Sc -0.96 -0.56 1.09 0.01", "C 0.84 0.49 0.31 0.06", "C 1.90 -0.47 -1.79 0.01", "C 0.54 1.88 -1.79 0.01", "C -2.79 0.36 0.61 0.00", "C -1.09 -2.60 0.61 0.00", "C -1.09 -0.63 3.27 0.00", "Si 2.04 2.95 -1.21 0.00", "Si 3.58 0.30 -1.21 0.00", "C -1.31 -0.75 -1.88 0.69"]}, "spin_on_all_atoms_by_element": {"HSE06": {"C": 0.94, "Sc": 0.01, "Si": 0.05}, "DD-PBE0": {"C": 0.94, "Sc": 0.01, "Si": 0.05}, "r²SCAN": {"C": 0.95, "Sc": 0.01, "Si": 0.04}, "PBEsol": {"C": 0.92, "Sc": 0.01, "Si": 0.07}, "PBEsol on the mesh": {"C": 0.92, "Sc": 0.01, "Si": 0.07}}, "isotopes": {"¹³C": {"I": "1/2", "γ/2π_MHz/T": 10.708, "natural_abundance_percent": 1.07, "tests_on_radicals": {"with s-like spin": {"all_electron_a_in_HSE06_MHz": 288, "VASP's_error_percent": {"HSE06": 1, "r²SCAN": 9, "PBEsol": 5}}, "with pure p spin": {"all_electron_a_in_HSE06_MHz": 83.2, "VASP's_error_percent": {"HSE06": 5, "r²SCAN": 40, "PBEsol": 19}}, "VASP's_error_in_b_in_HSE06_percent": 3}}, "⁴⁵Sc": {"I": "7/2", "γ/2π_MHz/T": 10.359, "Q_barn": -0.22, "natural_abundance_percent": 100.0, "tests_on_radicals": {"with pure d spin": {"all_electron_a_in_HSE06_MHz": -230, "VASP's_error_percent": {"HSE06": 3, "r²SCAN": -24, "PBEsol": 4}}, "with s-like spin": {"all_electron_a_in_HSE06_MHz": 1569, "VASP's_error_percent": {"HSE06": -4, "r²SCAN": 1, "PBEsol": -4}}, "VASP's_error_in_b_in_HSE06_percent": 13}}, "²⁹Si": {"I": "1/2", "γ/2π_MHz/T": -8.465, "natural_abundance_percent": 4.6832, "tests_on_radicals": {"with s-like spin": {"all_electron_a_in_HSE06_MHz": -416, "VASP's_error_percent": {"HSE06": 1, "r²SCAN": -5, "PBEsol": 2}}, "with pure p spin": {"all_electron_a_in_HSE06_MHz": -145, "VASP's_error_percent": {"HSE06": 3, "r²SCAN": -15, "PBEsol": 8}}, "VASP's_error_in_b_in_HSE06_percent": -1}}}, "about_the_shells": "No symmetry was imposed on the runs. The approximate point group has those of the crystal's operations that keep the nearby atoms within 0.07 Å (0.2 Å in a flexible network, if its bonds match), and the main spins and their couplings within 15%, in HSE06 or on a mesh if one was run. Spins and tensors are averaged over it, since the supercell and its k-point often have less symmetry than the defect. Where they split like nuclei by more than that, the group found is too low. A shell is the nuclei of one element that lie about as far from the defect's middle and whose principal values match within about 5% of the largest, by symmetry or by chance. Its values are their mean, and its place, neighbours and axis are those of one of them. Only the defect's own atoms, those with the most spin and the most strongly coupled are given, and none that lies nearly as close to the defect's image in the next cell. The values are for one frozen structure, whose spin can be gathered on fewer atoms than ESR finds. A real centre that hops or tunnels between like distortions shows their average, and one on another of the host's sites may differ.", "approximate_point_group": "Cs", "shells": [{"nucleus": "¹³C", "count": 1, "role": "the defect's own", "place_Å": "0.96 0.56 -1.09", "from_the_nearest_atom_with_the_most_spin_Å": 2.74, "neighbours": "3 C at 1.41 to 1.55 Å", "spin_on_each_atom": {"HSE06": -0.012, "DD-PBE0": -0.008, "r²SCAN": -0.017, "PBEsol": 0.003, "PBEsol on the mesh": 0.003}, "spin_in_its_sphere_in_HSE06": {"p": -0.016}, "isotropic_a_MHz": {"HSE06": 8.36, "DD-PBE0": 9.19, "r²SCAN": 6.17, "PBEsol": 11.0, "PBEsol on the mesh": 10.8}, "core's_part_of_a_in_HSE06_MHz": 3.89, "axial_b_MHz": {"HSE06": -2.08, "DD-PBE0": -1.66, "r²SCAN": -2.68, "PBEsol": -0.59, "PBEsol on the mesh": -0.61}, "principal_values_in_HSE06_MHz": [10.7, 10.2, 4.2], "axis_of_b_in_HSE06": "0.85 0.49 0.16"}, {"nucleus": "⁴⁵Sc", "count": 1, "role": "the defect's own", "place_Å": "-0.96 -0.56 1.09", "from_the_nearest_atom_with_the_most_spin_Å": 3.0, "neighbours": "4 C at 2.10 to 2.23 Å", "spin_on_each_atom": {"HSE06": 0.009, "DD-PBE0": 0.009, "r²SCAN": 0.008, "PBEsol": 0.01, "PBEsol on the mesh": 0.01}, "spin_in_its_sphere_in_HSE06": {"p": 0.002, "d": 0.006}, "isotropic_a_MHz": {"HSE06": 2.99, "DD-PBE0": 1.84, "r²SCAN": 4.03, "PBEsol": -0.32, "PBEsol on the mesh": -0.4}, "core's_part_of_a_in_HSE06_MHz": -0.8, "axial_b_MHz": {"HSE06": 1.55, "DD-PBE0": 1.56, "r²SCAN": 1.55, "PBEsol": 1.69, "PBEsol on the mesh": 1.92}, "principal_values_in_HSE06_MHz": [6.09, 2.4, 0.49], "axis_of_b_in_HSE06": "0.80 0.46 0.38", "quadrupole_coupling_eQVzz/h_MHz": {"HSE06": 10.9, "DD-PBE0": 10.9, "r²SCAN": 10.3, "PBEsol": 11.1, "PBEsol on the mesh": 10.5}, "η_in_HSE06": 0.92}, {"nucleus": "¹³C", "count": 1, "role": "the one with the most spin in HSE06", "place_Å": "-1.31 -0.75 -1.88", "neighbours": "3 Si at 1.86 to 1.87 Å", "spin_on_each_atom": {"HSE06": 0.693, "DD-PBE0": 0.668, "r²SCAN": 0.684, "PBEsol": 0.588, "PBEsol on the mesh": 0.595}, "spin_in_its_sphere_in_HSE06": {"s": 0.024, "p": 0.343}, "isotropic_a_MHz": {"HSE06": 89.1, "DD-PBE0": 80.8, "r²SCAN": 141, "PBEsol": 65.5, "PBEsol on the mesh": 67.6}, "core's_part_of_a_in_HSE06_MHz": -69.8, "axial_b_MHz": {"HSE06": 60.6, "DD-PBE0": 59.1, "r²SCAN": 61.6, "PBEsol": 51.6, "PBEsol on the mesh": 52.2}, "principal_values_in_HSE06_MHz": [210, 28.6, 28.3], "axis_of_b_in_HSE06": "0.82 0.48 0.30"}, {"nucleus": "²⁹Si", "count": 1, "place_Å": "-1.11 -0.64 -3.74", "from_the_nearest_atom_with_the_most_spin_Å": 1.87, "neighbours": "4 C at 1.87 to 1.89 Å", "spin_on_each_atom": {"HSE06": 0.007, "DD-PBE0": 0.008, "r²SCAN": 0.003, "PBEsol": 0.01, "PBEsol on the mesh": 0.011}, "spin_in_its_sphere_in_HSE06": {"s": -0.003, "p": -0.009, "d": 0.01}, "isotropic_a_MHz": {"HSE06": 29.8, "DD-PBE0": 27.1, "r²SCAN": 29.7, "PBEsol": 21.6, "PBEsol on the mesh": 21.8}, "axial_b_MHz": {"HSE06": 0.66, "DD-PBE0": 0.54, "r²SCAN": 0.58, "PBEsol": 0.23, "PBEsol on the mesh": 0.25}, "principal_values_in_HSE06_MHz": [31.1, 29.3, 29.0], "axis_of_b_in_HSE06": "0.60 0.35 0.72"}, {"nucleus": "²⁹Si", "count": 2, "place_Å": "-2.71 0.28 -1.22", "from_the_nearest_atom_with_the_most_spin_Å": 1.86, "neighbours": "4 C at 1.84 to 1.88 Å", "spin_on_each_atom": {"HSE06": 0.01, "DD-PBE0": 0.011, "r²SCAN": 0.006, "PBEsol": 0.014, "PBEsol on the mesh": 0.013}, "spin_in_its_sphere_in_HSE06": {"s": -0.003, "p": -0.007, "d": 0.012}, "isotropic_a_MHz": {"HSE06": 29.2, "DD-PBE0": 26.6, "r²SCAN": 29.2, "PBEsol": 20.9, "PBEsol on the mesh": 20.1}, "axial_b_MHz": {"HSE06": 0.69, "DD-PBE0": 0.56, "r²SCAN": 0.57, "PBEsol": 0.21, "PBEsol on the mesh": 0.22}, "principal_values_in_HSE06_MHz": [30.5, 28.9, 28.0], "axis_of_b_in_HSE06": "0.83 0.48 0.28"}, {"nucleus": "¹³C", "count": 2, "place_Å": "-4.21 -0.64 -1.87", "from_the_nearest_atom_with_the_most_spin_Å": 2.9, "neighbours": "4 Si at 1.88 Å", "spin_on_each_atom": {"HSE06": 0.045, "DD-PBE0": 0.047, "r²SCAN": 0.048, "PBEsol": 0.052, "PBEsol on the mesh": 0.052}, "spin_in_its_sphere_in_HSE06": {"s": 0.003, "p": 0.026}, "isotropic_a_MHz": {"HSE06": 18.6, "DD-PBE0": 17.5, "r²SCAN": 21.3, "PBEsol": 15.4, "PBEsol on the mesh": 15.4}, "core's_part_of_a_in_HSE06_MHz": -5.03, "axial_b_MHz": {"HSE06": 4.98, "DD-PBE0": 5.17, "r²SCAN": 5.31, "PBEsol": 5.55, "PBEsol on the mesh": 5.48}, "principal_values_in_HSE06_MHz": [28.6, 13.8, 13.5], "axis_of_b_in_HSE06": "0.95 0.24 0.19"}, {"nucleus": "¹³C", "count": 1, "place_Å": "-2.65 -1.53 -4.38", "from_the_nearest_atom_with_the_most_spin_Å": 2.93, "neighbours": "4 Si at 1.88 to 1.89 Å", "spin_on_each_atom": {"HSE06": 0.036, "DD-PBE0": 0.038, "r²SCAN": 0.038, "PBEsol": 0.042, "PBEsol on the mesh": 0.041}, "spin_in_its_sphere_in_HSE06": {"s": 0.002, "p": 0.02}, "isotropic_a_MHz": {"HSE06": 13.2, "DD-PBE0": 12.2, "r²SCAN": 15.4, "PBEsol": 10.0, "PBEsol on the mesh": 10.9}, "core's_part_of_a_in_HSE06_MHz": -4.05, "axial_b_MHz": {"HSE06": 4.04, "DD-PBE0": 4.2, "r²SCAN": 4.31, "PBEsol": 4.51, "PBEsol on the mesh": 4.35}, "principal_values_in_HSE06_MHz": [21.3, 9.3, 9.03], "axis_of_b_in_HSE06": "0.67 0.39 0.63"}, {"nucleus": "¹³C", "count": 1, "place_Å": "0.84 0.49 0.31", "from_the_nearest_atom_with_the_most_spin_Å": 3.31, "neighbours": "1 C at 1.41 Å, 2 Si at 1.91 Å and 1 Sc at 2.23 Å", "spin_on_each_atom": {"HSE06": 0.058, "DD-PBE0": 0.054, "r²SCAN": 0.059, "PBEsol": 0.047, "PBEsol on the mesh": 0.05}, "spin_in_its_sphere_in_HSE06": {"s": 0.002, "p": 0.034}, "isotropic_a_MHz": {"HSE06": 8.01, "DD-PBE0": 6.66, "r²SCAN": 10.6, "PBEsol": 4.48, "PBEsol on the mesh": 5.1}, "core's_part_of_a_in_HSE06_MHz": -7.15, "axial_b_MHz": {"HSE06": 6.22, "DD-PBE0": 5.89, "r²SCAN": 6.54, "PBEsol": 5.05, "PBEsol on the mesh": 5.26}, "principal_values_in_HSE06_MHz": [20.4, 1.9, 1.68], "axis_of_b_in_HSE06": "0.86 0.49 0.16"}], "agreement_between_methods": {"about": "Each is against HSE06. The overlap is 1 − Σ|s − s′|/Σ(|s| + |s′|) over all atoms, and is 1 where their spins are the same. The counts and the mean are over the shells above that have a principal value of 5 MHz or more in HSE06, and the mean is of the changes' sizes, in the principal value whose axis lies nearest to that of HSE06's largest.", "DD-PBE0": {"overlap_of_the_atoms'_spins": 0.97, "shells_with_the_same_sign_of_a": "8 of 8", "same_strongest_shell": true, "mean_change_in_the_largest_principal_value_percent": 8}, "r²SCAN": {"overlap_of_the_atoms'_spins": 0.97, "shells_with_the_same_sign_of_a": "8 of 8", "same_strongest_shell": true, "mean_change_in_the_largest_principal_value_percent": 12}, "PBEsol": {"overlap_of_the_atoms'_spins": 0.89, "shells_with_the_same_sign_of_a": "7 of 8", "same_strongest_shell": true, "mean_change_in_the_largest_principal_value_percent": 23}}, "host_crystal": {"space_group": "P6_3mc", "primitive_cell_Å": ["3.0779 0.0000 0.0000", "-1.5390 2.6655 0.0000", "0.0000 0.0000 10.0772"], "supercell_matrix": [[0, 4, 0], [2, -1, -1], [-5, -2, 0]], "nearest_image_Å": 12.3}, "run_times": ["a rough start in PBEsol or PBEsol+U, an HSE06 relaxation, and the couplings in HSE06 and then in the three other methods, and in PBEsol on a mesh, in VASP (160 atoms): 2,871 s on 16 vCPUs (Intel Xeon)."]}